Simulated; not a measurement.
{"formula": "HfFe2", "space_group": "P6_3/mmc", "property": "surface energy and work function", "of": {"face": "(0 0 0 1)", "terminations": ["Hf, with Fe at 0.50 Å beneath it as cut", "3 Fe, with Hf at 1.53 Å beneath it as cut"]}, "method": {"name": "r²SCAN on a slab", "program": "dft", "known_error": "In our r²SCAN tests on four faces of Fe and Ni, work functions were 0.25 to 1.0 eV too low, and Fe's mean surface energy matched measurement; other magnets' are untested."}, "notes": ["The slab was started in the crystal's magnetic order, and no other was tried at the face.", "The surface stress is rough: in our test on one face of a metal, it went from 0.8 to 1.9 N/m with the mesh and the thickness.", "The moments are sizes, for each element's outermost atoms, however deep those lie. Each is within a sphere whose radius is about 0.4 of its atom's shortest bond, so a change in that bond at the face changes the value by that alone.", "The cut breaks 41.9 Hf–Fe (2.90 to 2.92 Å), 14.0 Fe–Fe (2.49 Å) and 4.7 Hf–Hf (3.06 Å) bonds per nm², for the two new faces together.", "The slab's two sides differ, so its energy and stress are their means, and any pair of numbers is in the order of the terminations.", "The slab is bare and stoichiometric. A learned potential (PET-OMat) chose its cut and starting positions, from which r²SCAN relaxed it, with its middle held. A reconstruction may have been missed, and no other thickness was tried.", "The values leave out spin–orbit coupling.", "The remaining notes are on the crystal's structure and ground state.", "r²SCAN puts the magnetic metals Cr, Fe and Co too low in energy beside many of their compounds, so one that has been made can seem unstable, most of all where that element is among its competing phases.", "r²SCAN can give a metal moments that are too large, or that the real one lacks, and can choose the wrong order."], "structure": {"cell": {"a": 4.983, "c": 8.105}, "sites": [["Hf", "4f", "1/3", "2/3", 0.0614], ["Fe", "2a", 0, 0, 0], ["Fe", "6h", 0.8323, 0.6646, 0.25]], "relaxed_in": "r²SCAN", "starting_structure": "a calculated one from the Materials Project", "slab": {"atoms": 24, "thickness_A": 16.2, "surface_cell": {"a": 4.98, "b": 4.98, "gamma": 120.0}}}, "values": {"mean_surface_energy_J_per_m2": 2.6, "work_function_eV": [3.85, 4.34], "mean_tensile_surface_stress_averaged_over_directions_N_per_m": 1.3, "outer_atoms_move_out_from_slab_middle_A": [{"Hf": -0.12}, {"Fe": -0.08}], "moment_within_spheres_of_topmost_atoms_μB": [{"Hf": 0.48, "Fe": 2.88}, {"Hf": 0.58, "Fe": 2.79}], "their_moment_within_spheres_in_the_crystal_μB": [{"Hf": 0.59, "Fe": 2.56}, {"Hf": 0.59, "Fe": 2.47}]}, "ground_state": {"method": "r²SCAN", "program": "dft", "energy_above_hull_meV_per_atom": 12, "magnetic_order": "ferrimagnetic"}, "notes_on_the_results": {"notes": ["Another cut of this face gives 2.75 J/m², as the mean of its two sides.", "The remaining notes are on the crystal's structure and ground state.", "The crystal lies 12 meV per atom above another structure of this formula, one from the Materials Project in space group Fd-3m."]}, "run_times": {"this_property": ["The learned potential PET-OMat, first guess at the structure, which DFT may not use (12 atoms): 10 s on 4 vCPUs (Intel Xeon).", "The learned potential PET-OMat, screening and relaxations of candidate slabs, 3 runs (at most 96 atoms): from 59 s (1 face) to 2.5 min (12 faces) on 16 vCPUs (AMD EPYC), summing to 4.8 min.", "r²SCAN relaxation in a fixed cell, 6 runs (spin-polarised, cell with vacuum): from 1.9 min (24 atoms, 64 k-points, 5 steps) to 21 min (72 atoms, 16 k-points, 5 steps) on 16 vCPUs, summing to 56 min.", "r²SCAN single point, 12 runs (spin-polarised): from 35 s (12 atoms, 968 k-points) to 22 min (72 atoms, 36 k-points, cell with vacuum) on 16 vCPUs, summing to 70 min.", "Together these used 35 vCPU-hours.", "These runs were for 6 cuts of its faces together."]}}